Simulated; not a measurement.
{"formula": "LaPdAl", "space_group": "Pbcm", "property": "Bader charges", "method": {"name": "r²SCAN, with Bader's analysis of the density", "program": "our DFT code", "known_error": "In our tests on over 100 crystals, our DFT code's and VASP's mean charges of an element differed by 0.01 e in the median, and by about 0.3 e at most, in perchlorates, where our DFT code's match a calculation with all the electrons."}, "notes": ["A Bader charge is not an oxidation state: in a salt it's usually smaller, and in an alloy it also counts how the atoms share the space.", "Our own script averages the atoms' charges, and gives any maximum of the density on a bond between two like atoms of a non-metal or metalloid to those atoms.", "Electrons between the atoms, as in an electride, count as an atom's unless the density has a maximum there."], "caution": "The crystal's structure or ground state is in some doubt; see the notes after the results.", "values": {"mean_charges_e": {"La": 1.28, "Pd": -1.84, "Al": 0.56}, "mean_basin_volumes_Å3": {"La": 23.5, "Pd": 26.2, "Al": 16.0}}, "structure": {"cell": {"a": 5.847, "b": 8.08, "c": 5.569}, "sites": [["La", "4d", 0.1447, 0.1017, 0.25], ["Pd", "4d", 0.3748, 0.4622, 0.25], ["Al", "4c", 0.6339, 0.25, 0]], "relaxed_in": "r²SCAN", "starting_structure": "a calculated one from the Alexandria database"}, "ground_state": {"method": "r²SCAN", "program": "our DFT code", "energy_above_hull_meV_per_atom": 38, "magnetic_order": "none"}, "notes_on_the_results": {"notes": ["The remaining notes are on the crystal's structure and ground state.", "The crystal lies 38 meV per atom above another structure of this formula, one built by analogy with a form of SmPdAl, in space group Pnma."]}, "run_times": {"this_property": ["Our DFT code, r²SCAN single point with Bader charges (12 atoms, 350 k-points): 26 s on 16 vCPUs (Intel Xeon)."]}}